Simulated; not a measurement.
{"material": "A free film of tetragonal (P4₂/nmc) ZrO2 with (100) faces, 8 layers of cations thick, at its crystal's own lattice, with 3 × (O added as a peroxide) on each face of the cell", "series": ["A free film of tetragonal (P4₂/nmc) ZrO2 with (100) faces, 8 layers of cations thick, at its crystal's own lattice, with both faces ended alike. What changes is the ending.", "A free film of a compound in the phase tetragonal (P4₂/nmc) with (100) faces, 8 layers of cations thick, at its crystal's own lattice, with 3 × (O added as a peroxide) on each face of the cell. What changes is the compound.", "A free film of ZrO2 with faces that come from the fluorite cube's {110}, 8 layers of cations thick, at its crystal's own lattice, with 3 × (O added as a peroxide) on each face of the cell. What changes is the phase and its face.", "A free film of tetragonal (P4₂/nmc) ZrO2 with (100) faces, 8 layers of cations thick, at its crystal's own lattice, with n × (O added as a peroxide) on each face of the cell. What changes is the number n."], "method": "Plane-wave PAW DFT in VASP 6.6.1, with static nuclei and a 600 eV cutoff, on a neutral periodic film of Zr16O38 with 14 Å of vacuum and a dipole correction. It was cut from the crystal's r²SCAN+rVV10 structure (indexed on a cell of 3.595, 3.595 and 5.204 Å at 90.0°, 90.0° and 90.0°), with a face of 5.204 × 7.189 Å at 90.0°. Energies are on a 2×1 k-mesh that is shifted off Γ. Levels are on a 2×2 one with Γ, which can miss a band's edge, and so are HSE06's energies, as differences from r²SCAN+rVV10's. One-shot HSE06 is HSE06's energy and levels on r²SCAN+rVV10's orbitals, without self-consistency. There is no vibrational energy, substrate or electrode. The learned potential PET-MAD, with an electrostatic term of ours, relaxed 589 arrangements of a face on 2 cuts of the crystal, with the inside held, and then 64 whole films. It also relaxed 15 starts made from the forms that like films take at another thickness or strain, in a smaller cell or in a like compound. This film comes from such a start. With steps from PET-MAD, r²SCAN+rVV10 relaxed 11 structures, and this is the lowest that keeps the phase. The others ended +0.03, +0.05, +0.14, +0.29, +0.34, -0.47, -0.48, -0.51, -0.52 and -0.79 eV from it. One that only DFT keeps may have little or no barrier against leaving its phase. No larger cell was searched, and no other phase unless this film or a like one fell into it. Every atom was free, with no symmetry. The other functionals' values are single points on that structure and on its crystal's. By our own marks, a film keeps its phase if at most a twentieth of its middle layers' bonds break, as few are new, and as vectors they lie within 0.3 Å of the crystal's on average, and keep 40% of the differences between their lengths. A bond that moves by over 1.2 Å counts as broken.", "known_errors": ["We have no measured energy for this sort of ending.", "The crystals' ionisation energies in HSE06, one-shot or self-consistent, against 9 from photoemission on oxides and GaN: 7% off on average (our mark is 10%), and 3 are too large in size; the changes between them are 71% off (mark 50%), and 24 of 27 go the right way. This missed our marks.", "A search with twice the effort, from another seed, found a lower form, by over 0.02 J/m², in 3 of 34 films with an ending or moved ions that keep their phase. The largest gain was 0.09 J/m², or 8% of their mean surface energy.", "The records give the forms so found, but a film with no such start may have missed as much.", "In PBEsol, Quantum ESPRESSO's energies for each area differ from VASP's by 1.1% on average, in 82 of our bare films.", "On average over the 319 of our bare ZrO2 films that had both, one-shot HSE06 differs from self-consistent HSE06 by 0.2% in the energy for each area, +0.05 eV (+0.6%) in the ionisation energy and +0.12 eV (+2.4%) in the gap."], "doubts": ["Some of these results are doubtful; see the notes after them."], "thickness_at_the_crystal's_density_nm": 1.44, "r²SCAN+rVV10_phase": "Of the 96 bonds that its middle has as cut, it has broken 1, and it has made 0 new. As vectors they lie 0.19 Å from the crystal's, and have 77% of the differences between their lengths. The coordination there is 6.9. So it keeps its phase. It is only metastable, as another film that was found lies 0.79 eV a cell (49 meV per cation) lower in r²SCAN+rVV10, at the same lattice. Of the 96 bonds that that one's middle has as cut, it has broken 13, and it has made 0 new. As vectors they lie 0.69 Å from the crystal's, and have 0% of the differences between their lengths. The coordination there is 6.3. So it has left its phase, as it was cut. Of the compound's crystals that we calculated, each turned and strained to fit, the nearest to its middle is monoclinic (P2₁/c), with the atoms a root-mean-square 0.15 Å off, and the next is non-polar orthorhombic (Pbcn), at 0.30 Å.", "energies": {"about": "The film's energy over that of its crystal and the gases, for the area of its two faces, so it's their mean. The cell takes up 3 O2, as free molecules at 0 K.", "surface_energy_J_per_m2": {"r²SCAN+rVV10": 2.318, "r²SCAN": 2.206, "PBEsol": 1.912, "LDA": 1.793, "one-shot HSE06": 2.239, "spread_as_percent_of_the_main_value": 23}, "the_compound's_usual_phase": "monoclinic (P2₁/c)", "the_film's_energy_over_that_phase's_crystal_and_the_gases_meV_per_cation": {"r²SCAN+rVV10": 737.6, "r²SCAN": 723.6, "PBEsol": 636.7, "LDA": 578.2, "one-shot HSE06": 750.2}, "its_own_crystal's_part_of_that_meV_per_cation": {"r²SCAN+rVV10": 60.9, "r²SCAN": 79.8, "PBEsol": 78.7, "LDA": 54.7, "one-shot HSE06": 96.6}, "coverage": "8.02 × (O added as a peroxide) per nm²", "energy_of_the_change_from_the_bare_film_eV": {"for": "each (O added as a peroxide)", "r²SCAN+rVV10": 0.573, "r²SCAN": 0.696, "PBEsol": 0.559, "LDA": 0.259, "one-shot HSE06": 0.836, "methods_agree_on_the_sign": "yes"}}, "r²SCAN+rVV10_stress": {"about": "The film's stress beyond its crystal's, as the mean of its two faces. It's positive where a face would shrink, and x is along the cell's first axis.", "surface_stress_N_per_m": {"xx": 0.88, "yy": 0.62, "xy": 0.5}}, "levels_eV": {"the_top's_vacuum_over_the_bottom's": {"r²SCAN+rVV10": 0.4, "r²SCAN": 0.4, "PBEsol": 0.36, "LDA": 0.37}, "about_the_edges": "Against the vacuum beside each face. The film's own edges are its last filled and first empty levels, wherever in the film they lie. The crystal's edges are those of the bulk, placed by the mean potential at the middle layers' cations, so they leave out surface states and confinement.", "the_film's_own_edges": {"r²SCAN+rVV10": {"top": {"ionisation_energy": 7.56, "electron_affinity": 4.56}, "bottom": {"ionisation_energy": 7.17, "electron_affinity": 4.16}, "gap": 3.0}, "one-shot HSE06": {"top": {"ionisation_energy": 8.42, "electron_affinity": 3.98}, "bottom": {"ionisation_energy": 8.02, "electron_affinity": 3.58}, "gap": 4.44}}, "the_crystal's_edges": {"r²SCAN+rVV10": {"top": {"ionisation_energy": 8.94, "electron_affinity": 4.36}, "bottom": {"ionisation_energy": 8.54, "electron_affinity": 3.96}, "gap": 4.58}, "one-shot HSE06": {"top": {"ionisation_energy": 9.66, "electron_affinity": 3.87}, "bottom": {"ionisation_energy": 9.26, "electron_affinity": 3.48}, "gap": 5.79}}, "a_triplet's_energy_over_this_state_in_r²SCAN+rVV10": "about 3.8. "}, "r²SCAN+rVV10_structure": {"about": "Coordinations are Hoppe's effective ones, with their weighted bond lengths. An anion's charge is Bader's, with its hydrogens'. A face's anions are those down to 1.2 Å under its outer layer of cations.", "space_group_within_0.05_A": "P1", "its_cut_leaves_two_like_faces": true, "the_crystal": {"coordination": 6.7, "bond_A": 2.156, "bader_charge_e": 2.69, "anions": ["8 O on 4 cations at 2.23 Å, -1.34 e"]}, "layers_of_cations_from_the_top": {"coordination": [6.7, 7.1, 6.8, 6.9, 6.7, 7.3, 6.7, 7.1], "bond_A": [2.128, 2.176, 2.165, 2.172, 2.162, 2.192, 2.145, 2.156], "bader_charge_e": [2.62, 2.7, 2.69, 2.69, 2.69, 2.7, 2.66, 2.63]}, "spacings_between_them_A": [1.681, 1.862, 1.791, 1.786, 1.818, 1.832, 1.738], "their_changes_from_the_crystal's_percent": [-6.5, 3.6, -0.4, -0.6, 1.1, 1.9, -3.3], "each_face's_anions_and_any_foreign_ones_inside": {"top": ["1 O on 3 cations at 2.09 Å, -1.30 e", "3 O of a peroxide on 1 cation at 2.04 Å, -0.54 e", "3 O of a peroxide on 3 cations at 2.24 Å, -0.79 e"], "bottom": ["1 O on 3 cations at 2.08 Å, -1.29 e", "1 O of a peroxide on 1 cation at 2.04 Å, -0.56 e", "4 O of a peroxide on 2 cations at 2.21 Å, -0.66 e", "1 O of a peroxide on 3 cations at 2.18 Å, -0.79 e"]}, "cell_A": [[5.204, 0.0, 0.0], [0.0, 7.189, 0.0], [0.0, 0.0, 29.6]], "fractional_positions": {"O": "0.7800 0.6053 0.7632; 0.2758 0.8899 0.7596; 0.7743 0.1207 0.7565; 0.2793 0.0263 0.7233; 0.7607 0.4934 0.7217; 0.7822 0.9856 0.7198; 0.2533 0.4908 0.7182; 0.7973 0.2657 0.6613; 0.3110 0.7592 0.6610; 0.8036 0.7530 0.6604; 0.2990 0.2378 0.6575; 0.2088 0.5056 0.6029; 0.7069 0.0142 0.6005; 0.7084 0.4987 0.5985; 0.2035 0.9959 0.5955; 0.3023 0.2583 0.5417; 0.8013 0.7591 0.5406; 0.7969 0.2488 0.5372; 0.2978 0.7464 0.5357; 0.2149 0.0136 0.4797; 0.7145 0.5247 0.4780; 0.7127 0.9812 0.4772; 0.2137 0.4903 0.4765; 0.3143 0.7549 0.4275; 0.7827 0.2540 0.4227; 0.2907 0.2490 0.4134; 0.7927 0.7518 0.4097; 0.2145 0.5247 0.3614; 0.2157 0.9754 0.3601; 0.7117 0.4591 0.3515; 0.7080 0.0478 0.3511; 0.5843 0.7482 0.3133; 0.2024 0.2511 0.3028; 0.0809 0.8495 0.2823; 0.0826 0.6449 0.2817; 0.6713 0.2394 0.2746; 0.5698 0.7662 0.2637; 0.5359 0.3326 0.2368", "Zr": "0.0339 0.7349 0.7209; 0.0289 0.2593 0.7167; 0.5287 0.9975 0.6628; 0.5027 0.5002 0.6612; 0.0032 0.7511 0.5997; 0.0088 0.2500 0.5985; 0.5030 0.9993 0.5389; 0.5107 0.5054 0.5383; 0.0078 0.2518 0.4797; 0.0069 0.7527 0.4768; 0.5073 0.9988 0.4169; 0.5014 0.5062 0.4168; 0.0032 0.2547 0.3627; 0.9723 0.7456 0.3472; 0.4333 0.0175 0.2985; 0.4528 0.4783 0.2940"}}, "notes_on_the_results": {"doubts": ["Any faces with which it leaves its phase are passed over, so its faces needn't be those that it has at other thicknesses.", "No barrier towards the lower film was calculated, so this one may only rest on a shoulder on the way there.", "The bare film leaves this phase, so the energy of the change from it includes that, and is only rough. "]}, "run_times": ["a crystal's r²SCAN+rVV10 relaxation in VASP, with steps from PET-MAD, 10 runs (12 to 24 atoms): 274 to 1,537 s each on 16 vCPUs (AMD EPYC, Intel Xeon).", "a search of the faces with the learned potential PET-MAD, 6 runs (48 to 54 atoms): 169 to 466 s each on 16 vCPUs (AMD EPYC, Intel Xeon).", "a film's r²SCAN+rVV10 relaxation in VASP, with steps from PET-MAD, 21 runs (48 to 54 atoms): 285 to 2,196 s each on 16 vCPUs (AMD EPYC, Intel Xeon).", "relaxations with the learned potential PET-MAD, 7 runs (48 to 54 atoms): 50 to 116 s each on 8 vCPUs (AMD EPYC, Intel Xeon).", "a film's single points in VASP, in r²SCAN+rVV10, r²SCAN, PBEsol and the LDA, with Bader's charges by critic2, 2 runs (48 to 54 atoms): 654 to 768 s each on 16 vCPUs (AMD EPYC).", "a film's r²SCAN+rVV10 single point in VASP, as a triplet (54 atoms): 1,818 s on 16 vCPUs (Intel Xeon).", "a film's one-shot HSE06 single point in VASP, after one in r²SCAN+rVV10, 2 runs (48 to 54 atoms): 587 to 994 s each on 16 vCPUs (Intel Xeon).", "a crystal's single points in VASP, in r²SCAN+rVV10, r²SCAN, PBEsol and the LDA, with Bader's charges by critic2 (12 atoms): 193 s on 8 vCPUs (AMD EPYC).", "a crystal's one-shot HSE06 single point in VASP, after one in r²SCAN+rVV10, 3 runs (12 atoms): 183 to 250 s each on 8 vCPUs (AMD EPYC).", "a crystal's single points in VASP, in r²SCAN+rVV10, r²SCAN, PBEsol and the LDA, with Bader's charges by critic2, 2 runs (12 atoms): 155 to 179 s each on 16 vCPUs (AMD EPYC).", "a film's HSE06 single point in VASP, after one in r²SCAN+rVV10 (48 atoms): 3,158 s on 32 vCPUs (AMD EPYC).", "a crystal's HSE06 single point in VASP, after one in r²SCAN+rVV10 (12 atoms): 925 s on 32 vCPUs (AMD EPYC).", "a crystal's r²SCAN+rVV10 relaxation in VASP, with steps from PET-MAD, 2 runs (12 atoms): 330 to 446 s each on 8 vCPUs (Intel Xeon).", "a molecule's r²SCAN+rVV10 relaxation in VASP, with steps from PET-MAD, and its single points in the other functionals (2 atoms): 832 s on 16 vCPUs (AMD EPYC)."]}